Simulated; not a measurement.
{"formula": "C14H17N5OS2Zn", "space_group": "P-1", "property": "spin–orbit splittings at the band edges", "method": {"name": "r²SCAN with spin–orbit coupling", "program": "dft", "known_error": "In our tests on 11 semiconductors with no atom heavier than tellurium, r²SCAN's split-off energies were typically 5% under the measured ones (in Carrier and Wei, arXiv:cond-mat/0403409), while its gaps are usually too narrow, and its spin splittings have had only one test against measurement (Sakano et al., arXiv:1205.3005)."}, "notes": ["The bands, and so the gap, were made self-consistent with spin–orbit coupling, with no atom moved.", "The crystal has an inversion, which with time reversal keeps every level twofold, so no band's spins are split.", "Coordinates of k are in the reciprocal axes of the conventional cell.", "The remaining notes are on the crystal's structure and ground state.", "In a crystal of molecules, the gap in r²SCAN+rVV10 was typically 35 to 45% narrower than by G₀W₀ in our tests."], "values": {"r²SCAN_gap_without_the_coupling_eV": 2.39, "r²SCAN_gap_with_the_coupling_eV": 2.39, "valence_top_at": "zone-boundary point k = (−0.5, 0.5, 0.5)", "conduction_bottom_at": "zone-boundary point k = (0, 0.5, −0.5)", "valence_spin_splitting_meV": 0, "valence_spin_splitting_coefficient_α_eV_Å": 0, "conduction_spin_splitting_meV": 0, "conduction_spin_splitting_coefficient_α_eV_Å": 0}, "structure": {"cell": {"a": 8.028, "b": 8.349, "c": 13.184, "alpha": 100.88, "beta": 103.4, "gamma": 99.57}, "sites": [["Zn", "2i", 0.1273, 0.1479, 0.2628], ["C", "2i", 0.0658, 0.2508, 0.038], ["C", "2i", 0.076, 0.4786, 0.1838], ["C", "2i", 0.1222, 0.5633, 0.8497], ["C", "2i", 0.1327, 0.7789, 0.9919], ["C", "2i", 0.1471, 0.8763, 0.4126], ["C", "2i", 0.1909, 0.3708, 0.4876], ["C", "2i", 0.2358, 0.0983, 0.8352], ["C", "2i", 0.2267, 0.7683, 0.466], ["C", "2i", 0.3376, 0.3816, 0.1752], ["C", "2i", 0.3818, 0.9411, 0.3444], ["C", "2i", 0.3895, 0.7454, 0.4547], ["C", "2i", 0.4242, 0.233, 0.1667], ["C", "2i", 0.4573, 0.0439, 0.2808], ["C", "2i", 0.469, 0.8329, 0.3924], ["O", "2i", 0.189, 0.6287, 0.9623], ["N", "2i", 0.1024, -0.0019, 0.7973], ["N", "2i", 0.1452, 0.328, 0.154], ["N", "2i", 0.1576, 0.3153, 0.3943], ["N", "2i", 0.223, 0.9611, 0.3536], ["N", "2i", 0.3616, 0.1272, 0.2309], ["H", "2i", 0.0175, 0.8938, 0.4164], ["H", "2i", 0.1045, 0.1319, 0.0178], ["H", "2i", 0.1175, 0.3334, -0.0084], ["H", "2i", 0.1248, 0.5742, 0.1444], ["H", "2i", 0.1239, 0.5263, 0.2707], ["H", "2i", 0.1734, 0.4516, 0.8299], ["H", "2i", 0.17, 0.6551, 0.8073], ["H", "2i", 0.1889, 0.8726, 0.9538], ["H", "2i", 0.1612, 0.7023, 0.514], ["H", "2i", 0.1848, 0.8239, 0.0789], ["H", "2i", 0.3698, 0.4566, 0.1196], ["H", "2i", 0.3896, 0.1606, 0.0833], ["H", "2i", 0.388, 0.4603, 0.2568], ["H", "2i", 0.4052, 0.1834, 0.6197], ["H", "2i", 0.4537, 0.6604, 0.4942], ["H", "2i", 0.4069, 0.9511, 0.7208], ["H", "2i", 0.433, 0.7245, 0.8074], ["S", "2i", 0.2356, 0.4495, 0.6147], ["S", "2i", 0.4207, 0.2298, 0.8896]], "relaxed_in": "r²SCAN+rVV10", "starting_structure": "a measured one from the Crystallography Open Database"}, "ground_state": {"method": "r²SCAN+rVV10", "program": "dft", "energy_above_hull_meV_per_atom": 232, "magnetic_order": "none"}, "notes_on_the_results": {"notes": ["Without the coupling, neither edge is a threefold level that lies clear of the other bands, so no split-off energy is given.", "The remaining notes are on the crystal's structure and ground state.", "Its volume ends 7% smaller than in the measured structure from which it began. The calculation leaves out thermal and zero-point expansion."]}, "run_times": {"this_property": ["r²SCAN single point, 2 runs (80 atoms): 20 s (18 k-points) and 28 s (64 k-points) on 16 vCPUs (Intel Xeon).", "r²SCAN single point with band energies, 2 runs (80 atoms, 18 k-points): 44 s (bands at 53 k-points) and 47 s (bands at 94 k-points) on 16 vCPUs (Intel Xeon).", "r²SCAN+SOC single point with band energies (80 atoms, 18 k-points, with a search for the band edges over many further k-points): 61 s on 16 vCPUs (Intel Xeon).", "Together these used 53 vCPU-minutes."]}}